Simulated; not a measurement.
{"formula": "CaNi2B", "space_group": "P6_222", "property": "Bader charges", "method": {"name": "r²SCAN, with Bader's analysis of the density", "program": "our DFT code", "known_error": "In our tests on over 100 crystals, our DFT code's and VASP's mean charges of an element differed by 0.01 e in the median, and by about 0.3 e at most, in perchlorates, where our DFT code's match a calculation with all the electrons."}, "notes": ["A Bader charge is not an oxidation state: in a salt it's usually smaller, and in an alloy it also counts how the atoms share the space.", "Our own script averages the atoms' charges, and gives any maximum of the density on a bond between two like atoms of a non-metal or metalloid to those atoms.", "Electrons between the atoms, as in an electride, count as an atom's unless the density has a maximum there."], "structure": {"cell": {"a": 5.288, "c": 6.543}, "sites": [["Ca", "3c", 0.5, 0, 0], ["Ni", "6i", 0.1339, 0.2678, 0], ["B", "3d", 0.5, 0, 0.5]], "relaxed_in": "r²SCAN", "starting_structure": "a calculated one from the Alexandria database"}, "values": {"mean_charges_e": {"Ca": 1.33, "Ni": -0.39, "B": -0.55}, "mean_basin_volumes_Å3": {"Ca": 12.1, "Ni": 14.6, "B": 11.6}}, "ground_state": {"method": "r²SCAN", "program": "our DFT code", "energy_above_hull_meV_per_atom": 83, "magnetic_order": "none"}, "run_times": {"this_property": ["Our DFT code, r²SCAN single point with Bader charges (12 atoms, 800 k-points): 84 s on 4 vCPUs (Intel Xeon)."]}}